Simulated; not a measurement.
{"formula": "RbAcGeSe4", "space_group": "P2_1/m", "property": "orbital make-up of the electronic states", "method": {"name": "r²SCAN+rVV10, with Löwdin's projections of the states", "program": "our DFT code", "known_error": "In our tests on 61 crystals, our DFT code and VASP agreed within 0.05 eV on a centre and 1 point on a share nine times in ten, but another choice of orbitals often changes a share by 10 to 60% of itself, and typically moves a centre by 0.1 eV, or by 0.3 for an early metal's d and 0.7 for a metal's p."}, "notes": ["Our DFT code projects the states on free atoms' orbitals, made orthogonal by Löwdin's method, and our own script averages over energy, so counts and shares are approximate.", "A shell's centre is the mean energy of the middle 80% of its filled states, over all its element's atoms, and its marks are the means around their 10% and 90% points. Its count includes its share of the bonds, so a formally empty shell has one too.", "Energies are from the valence-band top, and states are counted down to −12 eV, or −17 for Rb 4p, Ac 6d, Ge 4s, Ge 4p and Se 4p. A shell may have gaps between its marks, so its centre is a mean and needn't be a level. Weight in a distant band can pull a mark far out, and the centre too.", "The shares of the highest filled and the lowest empty state are means over any states that are degenerate with them. Those within 0.3 eV can differ, since a flatter band nearby can outweigh that state.", "The rest of the states lies in shells that aren't named, such as most elements' outer s, or in no orbital, as between the atoms. Most metals' empty p shells aren't projected on, so their neighbours' counts and shares take in part of that weight.", "The d shell of Ac is wide enough to take in part of the neighbours' states, so its weight in the filled states can be too high.", "The f shell of Ac is empty in the free atom, so its count is mixed in from other states, and its weight in the filled states depends much on the projection.", "r²SCAN puts the empty f levels of Ac too low, so their share of the lowest empty states can be too high.", "These states are calculated without spin–orbit coupling, which would split Rb 4p and Se 4p.", "The remaining notes are on the crystal's structure and ground state.", "The gap in r²SCAN+rVV10 is typically 20 to 30% too narrow, by our tests."], "values": {"filled_shells": {"Rb 4p": {"electrons_per_atom": 6.0, "centre_eV": -10.52, "lower_mark_eV": -10.6, "upper_mark_eV": -10.4}, "Ac 6d": {"electrons_per_atom": 1.7, "centre_eV": null, "lower_mark_eV": null, "upper_mark_eV": -1.0}, "Ac 5f": {"electrons_per_atom": 0.4, "centre_eV": -1.92, "lower_mark_eV": -7.2, "upper_mark_eV": -0.6}, "Ge 4s": {"electrons_per_atom": 1.2, "centre_eV": -9.4, "lower_mark_eV": -13.8, "upper_mark_eV": -7.1}, "Ge 4p": {"electrons_per_atom": 2.3, "centre_eV": null, "lower_mark_eV": null, "upper_mark_eV": -2.8}, "Se 4p": {"electrons_per_atom": 4.6, "centre_eV": -1.84, "lower_mark_eV": -4.4, "upper_mark_eV": -0.6}}, "shares_within_0.3_eV_of_the_valence_band_top_percent": {"Se 4p": 92, "Ac 5f": 2, "Ac 6d": 2, "Ge 4p": 1, "the rest": 3}, "shares_within_0.3_eV_of_the_conduction_band_bottom_percent": {"Se 4p": 39, "Ge 4s": 31, "Ac 6d": 17, "Ac 5f": 2, "Ge 4p": 1, "the rest": 10}, "shares_of_the_highest_filled_state_percent": {"Se 4p": 94, "Ac 6d": 2, "Ge 4p": 1, "Ac 5f": 1, "the rest": 2}, "shares_of_the_lowest_empty_state_percent": {"Se 4p": 38, "Ge 4s": 32, "Ac 6d": 16, "Ac 5f": 3, "the rest": 11}}, "structure": {"cell": {"a": 7.012, "b": 7.05, "c": 9.355, "beta": 108.11}, "sites": [["Rb", "2e", 0.2323, 0.25, 0.4344], ["Ac", "2e", 0.2636, 0.25, 0.9461], ["Ge", "2e", 0.7054, 0.25, 0.8088], ["Se", "2e", 0.8929, 0.25, 0.0684], ["Se", "2e", 0.9023, 0.25, 0.6496], ["Se", "4f", 0.4865, 0.5106, 0.7689]], "relaxed_in": "r²SCAN+rVV10", "starting_structure": "a calculated one from the Alexandria database"}, "ground_state": {"method": "r²SCAN+rVV10", "program": "our DFT code", "energy_above_hull_meV_per_atom": 0, "magnetic_order": "none"}, "notes_on_the_results": {"notes": ["Part of Ac 6d lies far down, among the s bands, which pull its lower mark down to −12.4 eV, and can pull its centre too, which comes out at −3.48 eV, so neither is given as a value.", "Part of Ge 4p lies far down, among the s bands, which pull its lower mark down to −12.3 eV, and can pull its centre too, which comes out at −5.49 eV, so neither is given as a value.", "The highest energy at which Rb 4p holds most of the states is −10.42 eV, and the next band begins 2.85 eV above that."]}, "run_times": {"this_property": ["Our DFT code, r²SCAN+rVV10 single point with density of states (14 atoms, 48 k-points, 504-point k-mesh for the density of states): 1.8 min on 16 vCPUs (Intel Xeon)."]}}